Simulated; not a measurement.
{"reaction": "SnMe3(OH) → SnMe2(OH) + Me", "what": "Loss of Me from hydroxotrimethyltin as a radical, in the gas", "ligands": {"Me": "methyl", "OH": "hydroxo"}, "about": "Each species is calculated as one uncharged molecule in vacuum, in its lowest form found, whatever its form in a real solid, liquid or vapour. Molecules are chosen to fill series, and some have never been made.", "series": ["Loss of Me from MMe3(OH) as a radical, in the gas", "Loss of X from Sn(OH)X3 as a radical, in the gas", "Loss of Me from SnMe3Z as a radical, in the gas", "Loss of Me from SnMeₙ(OH)₄₋ₙ as a radical, in the gas"], "method": {"program": "The DFT code, in Gaussian basis sets, with all electrons and scalar relativity (X2C).", "structures": "Shapes, conformers and spins were searched with the learned potential OrbMol-v2. The lowest few of each spin were then relaxed in PBE0-D3(BJ), which also gave the harmonic vibrations. That used x2c-TZVPPall on C and H, and the energies' basis on other atoms.", "energies": "Single points on those structures, each with a search for lower electronic states, in x2c-TZVPPall (quadruple zeta from K on) with added diffuse functions, and with no counterpoise correction. Open shells are unrestricted, and so is a singlet where that lowers it. Each species has the spin that is lowest in ωB97M-V, which is the main method. ωB97M(2) is a double hybrid.", "CCSD(T)": "On restricted Hartree–Fock orbitals, in x2c-TZVPPall, plus MP2's change on going to x2c-QZVPPall with added diffuse functions. Hf to Hg instead have cc-pwCVTZ-PP and cc-pwCVQZ-PP, with core potentials. The valence is correlated, with any shells just under it, and the rest is frozen. It isn't extrapolated to a complete basis.", "thermal_terms": "An ideal gas at 1 bar, of rigid rotors with PBE0-D3(BJ)'s unscaled harmonic vibrations. The entropy of modes under about 100 cm⁻¹ is damped by Grimme's formula. Only one conformer counts, so entropies and free energies of floppy molecules are rough. All the methods share these terms, and the spin–orbit shift.", "charges_and_bond_orders": "Intrinsic charges and spin populations come from the DFT code's own form of intrinsic atomic orbitals, and bond orders are Wiberg–Mayer indices in similar orbitals.", "spin_orbit_coupling": "Its shift is that of self-consistent two-component PBE0, in a triple-zeta basis with spin–orbit core potentials on heavy atoms. A light degenerate radical has its first-order lowering instead, and a free F, Cl or Br atom has its hydride's shift plus that lowering (an atom's from the DFT code's built-in PBE atom)."}, "check_against_measurements": "On 36 measured main-group bond enthalpies (nearly all to H, halogens or alkyls, and none of them to Ga or In), ωB97M-V is off by a mean of 10 kJ/mol (3.1%), and passes the marks that were set beforehand. Its changes between like molecules are 18% off, and 40 of the 40 clear ones have the right sign. The other methods' mean errors are PBE0-D3(BJ) 4.7% on 39, r²SCAN-D4 5.4% on 39, ωB97M(2) 3.3%, CCSD(T) 3.3% on 38. Cases that the two ωB97M functionals were probably fitted to don't count for those.", "check_of_the_search": "Of 139 random reactions that were searched again, with 2.5 times the effort and other random starts, 0 of 263 species and 2 of 32 saddles came out over 4 kJ/mol lower. The largest fall in a barrier was 41 kJ/mol (13%). The reaction enthalpies moved by a mean of 0.1 kJ/mol (0.04%). That leaves out 1 whose repeat hadn't ended.", "products_less_reactants": {"enthalpy_at_298_K_kJ_per_mol": {"ωB97M-V": 288.6, "PBE0-D3(BJ)": 278.5, "r²SCAN-D4": 258.2, "ωB97M(2)": 293.3, "CCSD(T)": 290.1}, "agreement": "The 5 values agree on its sign. They span 35 kJ/mol, or 12% of ωB97M-V's.", "its_parts_kJ_per_mol": {"ωB97M-V electronic energy": 303.1, "spin–orbit shift": -0.2, "PBE0-D3(BJ) zero-point energy": -17.9, "heating to 298 K": 3.6}, "PBE0-D3(BJ)_entropy_at_298_K_J_per_mol_K": 156, "ωB97M-V_Gibbs_energy_at_1_bar_kJ_per_mol": {"298 K": 242, "500 K": 209, "700 K": 176}, "D3(BJ)_dispersion's_part_of_PBE0's_value_kJ_per_mol": 6.6}, "the_broken_bond_in_PBE0-D3(BJ)": {"ligand": "Me", "distances_Å": {"Sn–C": 2.142}, "bond_order": 0.85, "relaxed_force_constant_N_per_m": 213, "ligand's_intrinsic_charge_e": -0.3, "ligand's_Bader_charge_e": -0.38, "electronic_energy_to_part_the_unrelaxed_fragments_kJ_per_mol": 326, "their_relaxation_afterwards_kJ_per_mol": {"the rest": -2, "the ligand": -32}}, "ceilings_on_the_rate": {"method": "A rough ceiling, as no path was searched: the equilibrium constant, times the rate at which the two products would rejoin if every collision of hard spheres 5 Å across did so, and at most kT/h. A barrier to rejoining, a change of spin or the need to line up makes the real rate lower, perhaps by powers of ten. It's the forward rate alone, in the high-pressure limit, so a small molecule at a reactor's pressure can be far slower, and a surface far faster. The rates aren't checked against measurements, and an error of 10 kJ/mol changes one 8-fold at 300 °C. The methods share their entropies, whose error can be tenfold too, and isn't in the spread.", "200 °C": {"log10_of_the_rate_per_s": {"ωB97M-V": -13.6, "PBE0-D3(BJ)": -12.4, "r²SCAN-D4": -10.2, "ωB97M(2)": -14.1, "CCSD(T)": -13.7}, "spread_across_methods_in_powers_of_ten": 3.9, "in_ωB97M-V": {"set_by": "the products' parting", "ΔH_kJ_per_mol": 289, "log10_of_the_prefactor_of_exp(−ΔH/RT)_per_s": 18.3}}, "300 °C": {"log10_of_the_rate_per_s": {"ωB97M-V": -8.0, "PBE0-D3(BJ)": -7.1, "r²SCAN-D4": -5.2, "ωB97M(2)": -8.4, "CCSD(T)": -8.1}, "spread_across_methods_in_powers_of_ten": 3.2, "in_ωB97M-V": {"set_by": "the products' parting", "ΔH_kJ_per_mol": 288, "log10_of_the_prefactor_of_exp(−ΔH/RT)_per_s": 18.3}}, "400 °C": {"log10_of_the_rate_per_s": {"ωB97M-V": -4.1, "PBE0-D3(BJ)": -3.3, "r²SCAN-D4": -1.7, "ωB97M(2)": -4.4, "CCSD(T)": -4.2}, "spread_across_methods_in_powers_of_ten": 2.7, "in_ωB97M-V": {"set_by": "the products' parting", "ΔH_kJ_per_mol": 287, "log10_of_the_prefactor_of_exp(−ΔH/RT)_per_s": 18.2}}}, "species": [{"species": "SnMe3(OH)", "name": "hydroxotrimethyltin", "formula": "C3H10OSn", "spin": "singlet", "starts_relaxed": {"by the learned potential": 24, "by DFT, until clearly higher": 2}, "in_PBE0-D3(BJ)": {"bonds_to_the_centre": [{"ligand": "Me", "count": 3, "distances_Å": {"Sn–C": 2.142}, "bond_order": 0.85, "relaxed_force_constant_N_per_m": 213, "ligand's_intrinsic_charge_e": -0.3}, {"ligand": "OH", "count": 1, "distances_Å": {"Sn–O": 1.987}, "bond_order": 0.72, "relaxed_force_constant_N_per_m": 298, "ligand's_intrinsic_charge_e": -0.52}], "angles_degrees": {"C–Sn–C": [112, 114], "C–Sn–O": [102, 107, 108]}, "centre's_charge_e": {"intrinsic": 1.39, "Bader": 1.81}, "dipole_moment_D": 2.14, "highest_filled_level_eV": -7.49, "orbital_gap_eV": 6.99, "zero_point_energy_kJ_per_mol": 316.7, "entropy_at_298_K_J_per_mol_K": 418, "strongest_harmonic_infrared_bands_[cm⁻¹,km/mol]": [[102, 65], [595, 95], [782, 132], [829, 84], [3923, 39]], "atoms_Å": "Sn 0.000 0.000 0.000; C 0.717 -0.331 1.992; H 0.211 -1.185 2.442; H 1.789 -0.528 1.978; H 0.528 0.553 2.600; C 0.579 -1.572 -1.336; H 0.101 -2.511 -1.054; H 1.660 -1.709 -1.306; H 0.283 -1.315 -2.352; C -2.074 0.482 -0.095; H -2.684 -0.359 0.235; H -2.342 0.734 -1.120; H -2.278 1.341 0.543; O 0.830 1.681 -0.659; H 1.787 1.656 -0.694"}}, {"species": "SnMe2(OH)", "name": "hydroxodimethyltin", "formula": "C2H7OSn", "spin": "doublet", "⟨S²⟩_in_ωB97M-V": 0.753, "starts_relaxed": {"by the learned potential": 24, "by DFT, until clearly higher": 1}, "in_PBE0-D3(BJ)": {"bonds_to_the_centre": [{"ligand": "Me", "count": 1, "distances_Å": {"Sn–C": 2.156}, "bond_order": 0.9, "relaxed_force_constant_N_per_m": 193, "ligand's_intrinsic_charge_e": -0.26}, {"ligand": "Me", "count": 1, "distances_Å": {"Sn–C": 2.171}, "bond_order": 0.88, "relaxed_force_constant_N_per_m": 181, "ligand's_intrinsic_charge_e": -0.27}, {"ligand": "OH", "count": 1, "distances_Å": {"Sn–O": 1.991}, "bond_order": 0.79, "relaxed_force_constant_N_per_m": 289, "ligand's_intrinsic_charge_e": -0.49}], "angles_degrees": {"C–Sn–C": [111], "C–Sn–O": [100, 106]}, "centre's_charge_e": {"intrinsic": 1.02, "Bader": 1.34}, "centre's_intrinsic_spin_population": 0.7, "dipole_moment_D": 1.85, "highest_filled_level_eV": -5.62, "orbital_gap_eV": 2.86, "zero_point_energy_kJ_per_mol": 220.6, "entropy_at_298_K_J_per_mol_K": 379, "strongest_harmonic_infrared_bands_[cm⁻¹,km/mol]": [[227, 84], [586, 97], [775, 36], [814, 83], [3913, 55]], "atoms_Å": "Sn 0.000 0.000 0.000; C 0.601 -1.220 -1.673; H -0.251 -1.429 -2.318; H 0.999 -2.152 -1.269; H 1.377 -0.711 -2.242; C -1.450 -1.025 1.249; H -1.682 -0.430 2.130; H -2.363 -1.209 0.685; H -1.005 -1.974 1.553; O 1.698 0.007 1.040; H 1.622 0.393 1.913"}}, {"species": "Me", "name": "methyl radical", "formula": "CH3", "smiles": "[CH3]", "spin": "doublet", "⟨S²⟩_in_ωB97M-V": 0.753}], "run_times": ["search over shapes, conformers and spins, with the learned potential OrbMol-v2, 3 runs (4 to 15 atoms): 14 to 119 s each on 4 vCPUs (AMD EPYC).", "PBE0-D3(BJ) relaxations and vibrations, in the DFT code (15 atoms): 112 s on 8 vCPUs (AMD EPYC).", "single points in four functionals, with PBE0's charges and bond orders, in the DFT code (15 atoms): 111 s on 8 vCPUs (AMD EPYC).", "PBE0-D3(BJ) relaxations and vibrations, in the DFT code, 2 runs (4 to 11 atoms): 14 to 197 s each on 4 vCPUs (AMD EPYC, Intel Xeon).", "single points in four functionals, with PBE0's charges and bond orders, in the DFT code, 2 runs (4 to 11 atoms): 15 to 95 s each on 4 vCPUs (AMD EPYC).", "PBE0 single points without and with spin–orbit coupling, in the DFT code, 3 runs (4 to 15 atoms): 3 to 39 s each on 4 vCPUs (AMD EPYC).", "CCSD(T) in a triple-zeta basis, and MP2 in a quadruple-zeta one, in the DFT code, 2 runs (11 to 15 atoms): 66 to 123 s each on 16 vCPUs (AMD EPYC).", "CCSD(T) in a triple-zeta basis, and MP2 in a quadruple-zeta one, in the DFT code (4 atoms): 4 s on 4 vCPUs (AMD EPYC).", "PBE0-D3(BJ) single points of the two unrelaxed fragments, in the DFT code (11 atoms): 8 s on 4 vCPUs (AMD EPYC)."]}